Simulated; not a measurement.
{"series": "The size of Li on a site of Co in metals", "what_changes": "the host", "about": "These values are gathered from the members' own records, and the series may have further members that aren't given here. A pair of members is compared in the methods that have both. The methods disagree on it if two put it in opposite orders, each by more than any stated margin, and it's otherwise too close to tell if one is within that margin. Signs are counted likewise. A percentage is null where the mean size is within the margin. Agreement between methods doesn't show that they're right.", "quantities": [{"quantity": "the relaxation volume, in Å³", "methods_and_checks": ["Plane-wave PAW DFT, from supercells' stresses, with each method on its own lattice. On about 4×4×4 k-points the main method (PBEsol, or RPBE in Fe, Co and Ni) missed 63 measured volumes of solutes and vacancies in elemental metals by just over 25% of their mean size on average, with every clear sign right, which narrowly fails a mark that was set beforehand. It was worst in iron and for both vacancies that were checked, whose contractions came out about twice the measured ones. No compound was checked. The series' departures from straight lines depend on the k-mesh, and are unsure."], "members": [{"member": "B20 CoSi", "PBEsol": 1.9, "r²SCAN": 2.2, "RPBE": 2.2}, {"member": "fluorite-type CoSi2", "PBEsol": 3.4, "r²SCAN": 4.0, "RPBE": 4.0}], "agreement": {"margin": 0.7, "all methods": {"on_each_member's_sign": {"agree": 2, "disagree": 0}, "on_each_pair's_order": {"agree": 1, "disagree": 0}}, "r²SCAN against PBEsol": {"on_each_member's_sign": {"agree": 2, "disagree": 0}, "on_each_pair's_order": {"agree": 1, "disagree": 0}, "mean_difference": 0.45, "mean_absolute_difference_as_percent_of_the_mean_size": 17.0, "mean_absolute_difference_in_changes_between_members_as_percent_of_their_mean_size": 20.0}, "RPBE against PBEsol": {"on_each_member's_sign": {"agree": 2, "disagree": 0}, "on_each_pair's_order": {"agree": 1, "disagree": 0}, "mean_difference": 0.45, "mean_absolute_difference_as_percent_of_the_mean_size": 17.0, "mean_absolute_difference_in_changes_between_members_as_percent_of_their_mean_size": 20.0}}}]}